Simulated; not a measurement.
{"formula": "HfO2", "space_group": "P4_2/nmc", "property": "a dopant's or impurity's charge states, levels and formation energy", "of": {"defect": "interstitial N"}, "series": ["Guests between the atoms in HfO2 (P4_2/nmc)", "N between the atoms in different crystals"], "results": {"r²SCAN": {"method": {"name": "r²SCAN supercell at one k-point, searched from several starting structures in PBEsol, corrected for its size, and set against HSE06's band edges", "program": "VASP 6.6.1 for the supercells and the alignment of the band edges, and our DFT code for the host's permittivities, gap in HSE06 and competing phases, with our own scripts for the search, the relaxations and the size correction", "known_error": "As it's run here, against 10 measured levels of interstitials (all in Si or Ge), this method was 0.08 eV off on average, or 7% of the gap (18% at worst), where guessing mid-gap is 27% off. Any that it didn't find in the gap (2) count as at its edge. That passed our mark. The tests of the method as it's run here weren't blind: the calculation, and our rules for which values count, were refined after results on those cases had been seen, though nothing was fitted to them. Formation energies were checked only for 8 interstitial 3d metals in Si, and were 0.43 eV (16%) from measured ones on average, and mostly too low.", "formation_energies": "They are VASP's, and aren't shifted to our DFT code's, since no repeat in that code gave one. Only one of the host's elements is set by our DFT code's formation energy of the host. VASP's PAW files here are lighter, and on 247 binary compounds such files' formation energies differed from our DFT code's by 2% on average, but by up to 0.6 eV an ion in oxides."}, "values": {"stable_charges": null, "transition_levels": null, "formation_energy_with_fermi_level_at_valence_band_top_eV": null, "formation_energy_with_fermi_level_in_mid_gap_eV": null}}, "HSE06": {"method": {"name": "HSE06 supercell at one k-point, with the atoms relaxed from where r²SCAN left them after a search in PBEsol, and corrected for its size", "program": "Our DFT code, after the semilocal runs in VASP 6.6.1, with our own scripts for the search, the relaxations and the size correction", "known_error": "As it's run here, against 9 measured levels of interstitials (all in Si or Ge), this method was 0.13 eV off on average, or 12% of the gap (28% at worst), where guessing mid-gap is 26% off. Any that it didn't find in the gap (2) count as at its edge. That missed our pass mark, since it lacked over a fifth of the levels. It gave no value for 1 more. The tests of the method as it's run here weren't blind: the calculation, and our rules for which values count, were refined after results on those cases had been seen, though nothing was fitted to them."}, "values": {"stable_charges": null, "transition_levels": null}}, "DD-RSH-CAM": {"method": {"name": "DD-RSH-CAM supercell at one k-point, with the atoms relaxed from where r²SCAN left them after a search in PBEsol, and corrected for its size", "program": "Our DFT code, after the semilocal runs in VASP 6.6.1, with our own scripts for the search, the relaxations and the size correction", "known_error": "As it's run here, against 9 measured levels of interstitials (all in Si or Ge), this method was 0.23 eV off on average, or 20% of the gap (54% at worst), and mostly too high, where guessing mid-gap is 26% off. Any that it didn't find in the gap (2) count as at its edge. That missed our pass mark, since it lacked over a fifth of the levels. It gave no value for 1 more. The tests of the method as it's run here weren't blind: the calculation, and our rules for which values count, were refined after results on those cases had been seen, though nothing was fitted to them."}, "values": {"stable_charges": null, "transition_levels": null}}}, "explaining_quantities": {"about": "These are for the first supercell, and the charges that came out stable, except those whose energy is only an estimate. Each functional relaxes from the last one's structure, and stops once it's predicted to gain under 8 meV more (16 in r²SCAN, after its first step), so distances may be a few hundredths of an Å off its own minimum, or still the last one's. One k-point can split bonds that should be equal, by as much as 6% for a soft centre in a narrow gap, and so a splitting of that size doesn't show a real distortion. A guest's move off its site may be false too. Orbitals are Kohn–Sham ones at the supercell's one k-point, which misses the band edges, and count from that functional's own valence-band top with no correction for the cell's charge, so they aren't transition levels. The nearest atoms needn't all be bonded.", "host_band_edges_on_r²SCAN's_structure_with_the_mean_potentials_aligned": {"r²SCAN": {"valence_band_top_eV": 0.0, "conduction_band_bottom_eV": 5.25}, "HSE06": {"valence_band_top_eV": -0.68, "conduction_band_bottom_eV": 5.68}}, "r²SCAN": {"moments_and_shares": "within VASP's atomic spheres", "by_charge": {"+5": {"is_settled": false, "nearest_atoms_Å": {"O": [1.25, 1.27, 2.55], "Hf": [2.14]}, "largest_move_of_a_host_atom_Å": 1.04, "the_cell's_moment_μB": 0, "highest_filled_orbital": {"eV": 0.03, "percent_on_the_guest": 0}, "lowest_empty_orbital": {"eV": 2.04, "percent_on_the_guest": 40}}, "+3": {"is_settled": false, "nearest_atoms_Å": {"O": [1.38, 1.41, 1.44], "Hf": [2.17]}, "largest_move_of_a_host_atom_Å": 0.94, "the_cell's_moment_μB": 0, "highest_filled_orbital": {"eV": 0.18}, "lowest_empty_orbital": {"eV": 5.27, "percent_on_the_guest": 3}}, "+1": {"is_settled": false, "no_atom_moved_in_this_functional": true, "nearest_atoms_Å": {"O": [1.41], "Hf": [2.14, 2.17]}, "largest_move_of_a_host_atom_Å": 0.79, "the_cell's_moment_μB": 0, "highest_filled_orbital": {"eV": 0.88, "percent_on_the_guest": 31}, "lowest_empty_orbital": {"eV": 5.07, "percent_on_the_guest": 14}}, "0": {"is_settled": false, "nearest_atoms_Å": {"O": [1.35, 2.39], "Hf": [2.13, 2.24]}, "largest_move_of_a_host_atom_Å": 0.9, "the_cell's_moment_μB": 1, "moment_on_the_guest_μB": 0.43, "highest_filled_orbital": {"eV": 0.82, "percent_on_the_guest": 37}, "lowest_empty_orbital": {"eV": 2.51, "percent_on_the_guest": 40}}, "-1": {"is_settled": false, "nearest_atoms_Å": {"O": [1.46], "Hf": [2.05, 2.13]}, "largest_move_of_a_host_atom_Å": 0.9, "the_cell's_moment_μB": 0, "highest_filled_orbital": {"eV": 1.18, "percent_on_the_guest": 38}, "lowest_empty_orbital": {"eV": 5.32, "percent_on_the_guest": 0}}, "-2": {"is_settled": false, "nearest_atoms_Å": {"O": [1.46], "Hf": [2.06, 2.14, 2.29]}, "largest_move_of_a_host_atom_Å": 0.95, "the_cell's_moment_μB": 1, "moment_on_the_guest_μB": 0.0, "highest_filled_orbital": {"eV": 4.04, "percent_on_the_guest": 0}, "lowest_empty_orbital": {"eV": 4.71, "percent_on_the_guest": 0}}}}, "HSE06": {"moments_and_shares": "Hirshfeld's and Voronoi's, in our DFT code", "by_charge": {"+5": {"is_settled": false, "nearest_atoms_Å": {"O": [1.22, 1.24, 2.55], "Hf": [2.15]}, "largest_move_of_a_host_atom_Å": 1.09, "the_cell's_moment_μB": 0, "highest_filled_orbital": {"eV": 0.02, "percent_on_the_guest": 0}, "lowest_empty_orbital": {"eV": 3.54, "percent_on_the_guest": 41}}, "+3": {"is_settled": false, "nearest_atoms_Å": {"O": [1.37, 1.39, 1.39], "Hf": [2.17]}, "largest_move_of_a_host_atom_Å": 0.96, "the_cell's_moment_μB": 0, "highest_filled_orbital": {"eV": 0.31, "percent_on_the_guest": 24}, "lowest_empty_orbital": {"eV": 6.4, "percent_on_the_guest": 1}}, "+1": {"is_settled": false, "nearest_atoms_Å": {"O": [1.41, 1.48], "Hf": [2.15, 2.16]}, "largest_move_of_a_host_atom_Å": 0.8, "the_cell's_moment_μB": 0, "highest_filled_orbital": {"eV": 1.0, "percent_on_the_guest": 35}, "lowest_empty_orbital": {"eV": 6.35, "percent_on_the_guest": 6}}, "-1": {"is_settled": false, "nearest_atoms_Å": {"O": [1.45], "Hf": [2.06, 2.14, 2.29]}, "largest_move_of_a_host_atom_Å": 0.9, "the_cell's_moment_μB": 0, "highest_filled_orbital": {"eV": 1.31, "percent_on_the_guest": 48}, "lowest_empty_orbital": {"eV": 6.46, "percent_on_the_guest": 1}}, "-2": {"is_settled": false, "nearest_atoms_Å": {"O": [1.45], "Hf": [2.06, 2.14, 2.27]}, "largest_move_of_a_host_atom_Å": 0.94, "the_cell's_moment_μB": 1, "moment_on_the_guest_μB": 0.0, "highest_filled_orbital": {"eV": 4.6, "percent_on_the_guest": 0}, "lowest_empty_orbital": {"eV": 5.84, "percent_on_the_guest": 0}}}}, "DD-RSH-CAM": {"moments_and_shares": "Hirshfeld's and Voronoi's, in our DFT code", "by_charge": {"+5": {"is_settled": false, "nearest_atoms_Å": {"O": [1.21, 1.22, 2.55], "Hf": [2.16]}, "largest_move_of_a_host_atom_Å": 1.1, "the_cell's_moment_μB": 0, "highest_filled_orbital": {"eV": -0.02, "percent_on_the_guest": 0}, "lowest_empty_orbital": {"eV": 4.76, "percent_on_the_guest": 42}}, "+3": {"is_settled": false, "nearest_atoms_Å": {"O": [1.35, 1.37, 1.37], "Hf": [2.17]}, "largest_move_of_a_host_atom_Å": 0.97, "the_cell's_moment_μB": 0, "highest_filled_orbital": {"eV": 0.39, "percent_on_the_guest": 26}, "lowest_empty_orbital": {"eV": 7.41, "percent_on_the_guest": 0}}, "+1": {"is_settled": false, "nearest_atoms_Å": {"O": [1.39, 1.46], "Hf": [2.14, 2.16]}, "largest_move_of_a_host_atom_Å": 0.8, "the_cell's_moment_μB": 0, "highest_filled_orbital": {"eV": 1.12, "percent_on_the_guest": 37}, "lowest_empty_orbital": {"eV": 7.39, "percent_on_the_guest": 3}}, "0": {"is_settled": false, "nearest_atoms_Å": {"O": [1.32, 2.4], "Hf": [2.14]}, "largest_move_of_a_host_atom_Å": 0.88, "the_cell's_moment_μB": 1, "moment_on_the_guest_μB": 0.55, "highest_filled_orbital": {"eV": 1.11, "percent_on_the_guest": 48}, "lowest_empty_orbital": {"eV": 4.99, "percent_on_the_guest": 48}}, "-1": {"is_settled": false, "nearest_atoms_Å": {"O": [1.44], "Hf": [2.07, 2.14, 2.29]}, "largest_move_of_a_host_atom_Å": 0.89, "the_cell's_moment_μB": 0, "highest_filled_orbital": {"eV": 1.44, "percent_on_the_guest": 51}, "lowest_empty_orbital": {"eV": 7.47, "percent_on_the_guest": 1}}, "-2": {"is_settled": false, "nearest_atoms_Å": {"O": [1.44], "Hf": [2.07, 2.14, 2.28]}, "largest_move_of_a_host_atom_Å": 0.94, "the_cell's_moment_μB": 1, "moment_on_the_guest_μB": 0.0, "highest_filled_orbital": {"eV": 4.99, "percent_on_the_guest": 0}, "lowest_empty_orbital": {"eV": 6.83, "percent_on_the_guest": 0}}}}}, "structure": {"host": {"relaxed_in": "r²SCAN", "relaxed_by": "our DFT code", "origin_choice": 2, "cell": {"a": 3.576, "c": 5.202}, "sites": [["Hf", "2a", 0.75, 0.25, 0.75], ["O", "4d", 0.25, 0.25, 0.0538]], "starting_structure": "a calculated one from the Materials Project"}, "defect_in_r²SCAN": {"supercell_vectors_Å": [[3.576, 7.153, -5.202], [3.576, 7.153, 5.202], [7.153, -3.576, -5.202]], "the_16_nearest_atoms_from_the_guest_by_charge_Å": {"+5, not settled": [["O", -0.21, -1.22, -0.15], ["O", 0.64, 0.53, -0.96], ["Hf", -1.0, 1.06, 1.56], ["O", -2.45, 0.68, -0.22], ["O", 1.02, 0.94, 2.17], ["O", -0.58, 2.55, 0.27], ["Hf", 1.03, -1.34, -2.01], ["O", 2.64, -0.91, -0.1], ["O", -0.89, -1.01, 2.45], ["O", -0.92, -1.1, -2.63], ["Hf", 0.9, 2.69, -1.37], ["Hf", 2.97, 0.69, 1.21], ["O", 1.25, -2.95, -0.75], ["O", -0.82, 2.18, -2.34], ["O", 2.39, 2.29, 0.1], ["Hf", -2.75, -0.98, -1.64]], "+3, not settled": [["O", 0.35, 0.67, 1.15], ["O", -1.29, -0.55, 0.15], ["O", -0.09, 0.96, -1.06], ["Hf", 0.46, -0.87, -1.94], ["Hf", -1.72, 1.3, 1.15], ["O", 2.35, -0.68, -0.12], ["O", 0.3, -2.5, -0.63], ["Hf", 2.47, 1.07, 1.0], ["O", -1.41, -0.43, 2.64], ["Hf", -1.35, -2.64, 0.98], ["O", -1.46, -0.86, -2.65], ["O", 0.39, -2.42, 2.03], ["O", -1.37, 2.95, -0.01], ["O", -3.14, 1.09, -0.49], ["O", 1.95, 2.77, -0.08], ["O", 2.2, -0.62, 2.5]], "+1, not settled": [["O", 0.05, -1.16, 0.81], ["O", 0.11, -0.51, -1.43], ["Hf", 2.03, -0.63, 0.24], ["Hf", -2.03, -0.64, 0.4], ["O", 2.07, 1.21, -0.81], ["O", -2.18, 1.19, -0.56], ["O", 1.72, 1.05, 1.82], ["O", -1.7, 0.95, 1.95], ["Hf", 0.26, 1.29, -2.53], ["O", -1.66, -2.35, -0.81], ["O", 0.04, 2.82, -1.17], ["O", 1.84, -2.47, -0.78], ["O", 0.06, 2.99, 1.45], ["Hf", -0.01, 1.34, 3.08], ["Hf", 0.09, -2.54, -2.24], ["Hf", -1.69, 2.93, 0.3]], "0, not settled": [["O", -1.08, 0.7, -0.42], ["Hf", -0.51, -1.93, 0.75], ["Hf", -0.22, 2.05, 0.86], ["O", -0.43, 0.3, 2.33], ["Hf", 1.44, 0.02, -1.91], ["O", 1.43, -1.81, -0.85], ["O", 1.5, 1.91, -0.87], ["O", 1.27, -1.69, 1.77], ["O", -2.12, -1.61, -0.82], ["O", -0.39, -0.08, -2.76], ["Hf", -2.33, 0.13, -2.09], ["O", 1.61, 2.04, 1.78], ["O", 3.2, -0.02, -0.44], ["O", -2.25, -1.8, 1.79], ["O", -2.18, 2.25, 1.43], ["Hf", 1.41, 0.13, 3.26]], "-1, not settled": [["O", -1.21, 0.77, -0.25], ["Hf", -0.64, -1.68, 1.0], ["Hf", 1.26, 0.08, -1.72], ["Hf", -0.36, 2.02, 1.04], ["O", 1.52, -1.75, -0.71], ["O", 1.42, 2.01, -0.67], ["O", -0.57, 0.3, 2.51], ["O", -0.52, 0.07, -2.67], ["O", 1.17, -1.64, 1.95], ["O", -2.33, -1.51, -0.62], ["Hf", -2.42, 0.24, -1.87], ["O", 3.17, 0.07, -0.22], ["O", 1.47, 2.06, 1.99], ["O", -0.69, -3.41, -0.01], ["Hf", 2.93, -1.68, 0.9], ["O", -2.39, -1.69, 2.02]], "-2, not settled": [["O", -1.19, 0.79, -0.27], ["Hf", -0.64, -1.68, 1.0], ["Hf", 1.26, 0.05, -1.72], ["Hf", -0.33, 2.0, 1.06], ["O", 1.47, -1.8, -0.66], ["O", 1.43, 2.02, -0.64], ["O", -0.59, 0.26, 2.5], ["O", -0.52, 0.0, -2.64], ["O", 1.15, -1.66, 1.98], ["O", -2.33, -1.51, -0.6], ["Hf", -2.43, 0.23, -1.87], ["O", 3.17, 0.0, -0.2], ["O", 1.49, 2.04, 2.0], ["Hf", 2.91, -1.72, 0.92], ["O", -0.86, -3.44, 0.1], ["O", -2.39, -1.74, 2.04]]}}}, "notes": {"on all the methods": ["Charges from +5 to −3 were calculated, in a supercell of 60 atoms whose images lie 9.5 Å apart. There, at one mean-value k-point, away from Γ, VASP relaxed 29 defect structures with PBEsol, and then, with r²SCAN, the best at each charge that the defect held. A relaxation stops, often at its first step in the second functional, once it is predicted to gain under 4 meV more in the first or 8 meV in the second (16 after its first step), and that gain is counted. One that runs out of steps may have up to 50 meV left. The size correction (after Kumagai and Oba) uses a static permittivity of 17 to 175 by axis.", "Only its likeliest places were calculated, so a lower one may have been missed.", "A guest that takes a host atom's site, and leaves that atom between the others, can count as this defect too, but the search often misses such forms. The values aren't compared with those of the two as separate defects, which may cost less.", "Only the nearest neighbours are listed, so longer bonds may be left out.", "Every value leaves out spin–orbit coupling, which in r²SCAN hardly changes the host's gap.", "The host was relaxed with its symmetry kept. On a coarser k-mesh that both codes took, VASP's gap with the supercell's PAW files differs from our DFT code's in HSE06 by −0.059 eV (−0.9%), and in DD-RSH-CAM by −0.156 eV (−2.1%). The conduction-band bottom is set by our DFT code's gap, so depths below it from VASP's cells would change by as much against VASP's own.", "DD-RSH-CAM's share of exact exchange comes from the electronic permittivity in r²SCAN, and wasn't made self-consistent. Fitted to the screening in the random-phase approximation on r²SCAN's bands, its inverse range is 1.53 Å⁻¹.", "The search can miss a lower structure. In the quickest 59 settled defects of a random sample, twelve further random starting structures at each charge that they held lowered the least energy at some Fermi level by over 0.1 eV in 8, in r²SCAN's first supercell, and by up to 1.3 eV (26% of that gap). This record's search had no such random structures.", "To scale any error here, 0.1 eV is 1.6% of this crystal's gap in HSE06. The tests and other runs of ours that the methods' notes cite mostly used earlier builds of the programs."], "on r²SCAN": ["The band edges are HSE06's, by our DFT code, 6.4 eV apart, with the top placed by VASP. Aligned by the mean electrostatic potential, HSE06's valence-band top lies 0.68 eV below r²SCAN's, and its conduction-band bottom 0.43 eV above r²SCAN's, whose gap is 5.25 eV with the supercell's settings. Unless it is said below, a deep level stays put while those edges move, so its depth changes by that edge's shift.", "The defect's levels aren't settled, since at a charge of −3 a rearrangement reached the far half of the cell. Started from the same rearrangement, the perfect supercell gains nothing that matters in PBEsol, so the rearrangement is the defect's own, and reaches too far for this cell.", "The study goes on without counting those runs of the defect, so none of the numbers below is settled. That leaves no calculated state at a charge of −3, though one there may be stable. It may lie far lower, so any formation energy below may be far too high, and any charge beyond those that were calculated is a guess.", "At a charge of −2, with one unpaired electron and 52% of the atoms' spin on four Hf, it has 1 O at 1.46 Å, and 2 O atoms have moved 0.7 to 0.9 Å away from it. At a charge of −1, it has 1 O at 1.46 Å, and 2 O atoms have moved 0.7 to 0.9 Å away from it. At a charge of 0, with one unpaired electron and 53% of the atoms' spin on one N, it has 1 O at 1.35 Å, and 2 O atoms have moved 0.7 to 0.9 Å away from it. At a charge of +3, it has 3 O at 1.38 to 1.44 Å, and one O atom has moved 0.9 Å towards it.", "Where the energy is below zero, the defect would form until it had moved the Fermi level.", "At a charge of 0 the defect can capture an electron from the conduction-band bottom, which frees 3.92 eV. Its luminescence isn't settled, since its levels aren't, so these numbers are only for information. The atoms then move, by 4.2 amu^½ Å in mass-weighted distance, and give 1.41 eV to phonons, so the emission peaks at 2.50 eV. Of that relaxation, 0.44 eV is the correction for the cell's size, mostly for the ions' polarisation beyond it. The motion and its forces are only those within the cell. By the forces that set off that motion, the phonons' mean energy is 74 meV, and so the Huang–Rhys factor is 19. That makes the band 0.76 eV wide at half its height in the cold, and 0.81 eV at 300 K. The two states' parabolas cross 1.1 eV up, which is the classical barrier to capture without light. Any error in HSE06's gap passes into these energies.", "At a charge of −3 at least one starting structure didn't settle, or moved atoms too far out for this cell, and is left out. At a charge of +5 the correction for the cell's size is 1.2 eV. It takes the charge as a point, and hasn't been tested here at so high a charge, so what rests on that state is less sure than usual.", "These further numbers aren't settled. A state at a charge of −3 isn't counted, since a rearrangement reached the far half of the cell. If it is counted, then by r²SCAN's own states, at +5, +4, +3, +2, +1, 0, −1, −2 and −3, (−1/−3) lies 3.13 eV above the valence-band top. The formation energy in mid-gap is then 5.17 eV, under the conditions of growth that favour the defect most.", "The chemical potentials rest on energies at 0 K in r²SCAN, by our DFT code, of the elements, the host and any competing phases, each relaxed within its symmetry and searched for lower magnetic states in small cells. Those phases were picked from lists of known and predicted crystals by earlier calculations and learned potentials' estimates, so one may have been missed. Unmeasured cells that seem to be only the host with a little of the guest weren't counted."], "on HSE06": ["The defect's levels aren't settled, since at a charge of −3 a rearrangement reached the far half of the cell. Started from the same rearrangement, the perfect supercell gains nothing that matters in PBEsol, so the rearrangement is the defect's own, and reaches too far for this cell. The study goes on without counting those runs of the defect, so none of the numbers below is settled. That leaves no calculated state at a charge of −3, though one there may be stable. It may lie far lower, so any formation energy below may be far too high, and any charge beyond those that were calculated is a guess.", "Our DFT code then relaxed the perfect cell and nine of the defect's structures in HSE06, on the same lattice. The perfect cell's atoms moved by up to 0.02 Å, which gained 0.04 eV, and the defect's structures were given the same moves beforehand. The valence-band top and the gap of 6.33 eV are HSE06's by our DFT code for the crystal's own cell, whose atoms were relaxed likewise, but on a k-mesh and with its symmetry kept. That narrowed the gap by 0.03 eV.", "At each structure's end our DFT code searched for a lower electronic state, with the net spin free. The atoms were held in that search, so it can miss a state that is lower only once they have moved. For the states that count it found none more than 0.03 eV lower.", "It takes more than one electron at once (negative U), and there the charge +2 lies 0.18 eV higher. (+1/−1) lies 2.55 eV above the valence-band top and 3.79 eV below the conduction-band bottom.", "At a charge of −2, with one unpaired electron and 57% of the atoms' spin on five Hf, it has 1 O at 1.45 Å, and 2 O atoms have moved 0.8 to 0.9 Å away from it. At a charge of −1, it has 1 O at 1.45 Å, and 2 O atoms have moved 0.7 to 0.9 Å away from it. At a charge of +1, it has 2 O at 1.41 to 1.48 Å, and one O atom has moved 0.8 Å off its site. At a charge of +3, it has 3 O at 1.38 Å, and one O atom has moved 1.0 Å towards it. At a charge of +5, it has 2 O at 1.23 Å, and one O atom has moved 1.1 Å towards it, and two O have formed a bond of 1.44 Å.", "The defect's own relaxation in HSE06 gained 0.10 eV at +5, 0.10 eV at +4, 0.07 eV at +3, 0.06 eV at +2, 0.03 eV at +1, 0.05 eV at 0, 0.03 eV at −1 and 0.04 eV at −2.", "At a charge of +1 the defect can capture an electron from the conduction-band bottom, which frees 3.77 eV. Its luminescence isn't settled, since its levels aren't, so these numbers are only for information. The atoms then rearrange, by 11.2 amu^½ Å in mass-weighted distance, and give 3.95 eV to phonons, which is more than that, so it gives off no light. Of that relaxation, 0.36 eV is the correction for the cell's size, mostly for the ions' polarisation beyond it. The motion and its forces are only those within the cell. An atom moves by 1.5 Å or more, even to the nearest copy of the final structure. By the forces that set off that motion, the phonons' mean energy is 14 meV, and so the Huang–Rhys factor is 281. The two states' parabolas cross 0.00 eV up, which is the classical barrier to capture without light. Any error in HSE06's gap passes into these energies. This capture is at the level (+1/0), 2.56 eV above the valence-band top and 3.77 eV below the conduction-band bottom. That isn't among the levels above, since the state at a charge of 0 misses being stable by 0.01 eV where it comes nearest. In that state, with one unpaired electron and 74% of the atoms' spin on one N and one O, it has 1 O at 1.34 Å, and 2 O atoms have moved 0.7 to 0.9 Å away from it.", "At a charge of −3 at least one starting structure didn't settle, or moved atoms too far out for this cell, and is left out. At a charge of +5 the correction for the cell's size is 0.6 eV. It takes the charge as a point, and hasn't been tested here at so high a charge, so what rests on that state is less sure than usual.", "These further numbers aren't settled. A state at a charge of −3 isn't counted, since a rearrangement reached the far half of the cell before the hybrid's own relaxation. If it is counted, then by HSE06's own states, at +5, +4, +3, +2, +1, 0, −1, −2 and −3, (−1/−3) lies 3.15 eV below the conduction-band bottom."], "on DD-RSH-CAM": ["The defect's levels aren't settled, since at a charge of −3 a rearrangement reached the far half of the cell. Started from the same rearrangement, the perfect supercell gains nothing that matters in PBEsol, so the rearrangement is the defect's own, and reaches too far for this cell. The study goes on without counting those runs of the defect, so none of the numbers below is settled. That leaves no calculated state at a charge of −3, though one there may be stable. It may lie far lower, so any formation energy below may be far too high, and any charge beyond those that were calculated is a guess.", "Our DFT code then relaxed the perfect cell and nine of the defect's structures in DD-RSH-CAM, on the same lattice. The perfect cell's atoms moved by up to 0.02 Å, which gained 0.02 eV, and the defect's structures were given the same moves beforehand. The valence-band top and the gap of 7.35 eV are DD-RSH-CAM's by our DFT code for the crystal's own cell, whose atoms were relaxed likewise, but on a k-mesh and with its symmetry kept. That narrowed the gap by 0.01 eV. DD-RSH-CAM's share of exact exchange falls from 100% at short range to 21% at long range, which is the inverse of the crystal's electronic permittivity, and is half way between at 0.3 Å. Where a band edge is made of d levels whose shell isn't full, DD-RSH-CAM's gap can be far too wide: by 1 to 3 eV in the monoxides from MnO to NiO (Liu et al., 2020, J. Phys.: Condens. Matter 32, 015502). In our tests it is 0.7 eV too wide in TiO₂, whose shell is empty, and in LiCoO₂, whose cobalt has no moment, it is 6.5 eV where HSE06 gives 4.2.", "At each structure's end our DFT code searched for a lower electronic state, with the net spin free. The atoms were held in that search, so it can miss a state that is lower only once they have moved. For the states that count it found none more than 0.03 eV lower.", "That puts (+5/+3) 4.84 eV, (+3/+1) 4.38 eV, (+1/0) 4.06 eV, (0/−1) 3.92 eV and (−1/−2) 0.76 eV below HSE06's conduction-band bottom.", "At a charge of −2, with one unpaired electron and 56% of the atoms' spin on five Hf, it has 1 O at 1.44 Å, and 2 O atoms have moved 0.8 to 0.9 Å away from it. At a charge of −1, it has 1 O at 1.44 Å, and 2 O atoms have moved 0.7 to 0.9 Å away from it. At a charge of 0, with one unpaired electron and 78% of the atoms' spin on one N and one O, it has 1 O at 1.32 Å, and 2 O atoms have moved 0.7 to 0.9 Å away from it. At a charge of +1, it has 2 O at 1.39 to 1.46 Å, and one O atom has moved 0.8 Å off its site. At a charge of +3, it has 3 O at 1.37 Å, and one O atom has moved 1.0 Å towards it.", "The defect's own relaxation in DD-RSH-CAM gained 0.19 eV at +5, 0.16 eV at +4, 0.11 eV at +3, 0.11 eV at +2, 0.06 eV at +1, 0.07 eV at 0, 0.03 eV at −1 and 0.04 eV at −2.", "At a charge of 0 the defect can capture an electron from the conduction-band bottom, which frees 4.10 eV. Its luminescence isn't settled, since its levels aren't, so these numbers are only for information. The atoms then move, by 4.4 amu^½ Å in mass-weighted distance, and give 1.53 eV to phonons, so the emission peaks at 2.57 eV. Of that relaxation, 0.44 eV is the correction for the cell's size, mostly for the ions' polarisation beyond it. The motion and its forces are only those within the cell. By the forces that set off that motion, the phonons' mean energy is 81 meV, and so the Huang–Rhys factor is 19. That makes the band 0.83 eV wide at half its height in the cold, and 0.87 eV at 300 K. The two states' parabolas cross 1.1 eV up, which is the classical barrier to capture without light. Any error in DD-RSH-CAM's gap passes into these energies.", "At a charge of −3 at least one starting structure didn't settle, or moved atoms too far out for this cell, and is left out. At a charge of +5 the correction for the cell's size is 0.6 eV. It takes the charge as a point, and hasn't been tested here at so high a charge, so what rests on that state is less sure than usual.", "These further numbers aren't settled. A state at a charge of −3 isn't counted, since a rearrangement reached the far half of the cell before the hybrid's own relaxation. If it is counted, then by DD-RSH-CAM's own states, at +5, +4, +3, +2, +1, 0, −1, −2 and −3, (−1/−3) lies 3.39 eV below the conduction-band bottom."]}, "run_times": ["HSE06 single point, with a search for lower states, in our DFT code, 2 runs (60 to 61 atoms): 285 to 522 s each on 8 vCPUs (AMD EPYC).", "HSE06 relaxation, with a search for lower states, in our DFT code, 11 runs (60 to 61 atoms): 189 to 1,903 s each on 8 vCPUs (AMD EPYC, Intel Xeon).", "HSE06 band edges of the host in our DFT code (6 atoms): 10 s on 16 vCPUs (AMD EPYC).", "HSE06 relaxation of the host's own cell in our DFT code (6 atoms): 26 s on 8 vCPUs (Intel Xeon).", "HSE06 band edges of the host in our DFT code (6 atoms): 33 s on 8 vCPUs (Intel Xeon).", "DD-RSH-CAM single point, with a search for lower states, in our DFT code, 2 runs (60 to 61 atoms): 223 to 470 s each on 8 vCPUs (AMD EPYC).", "DD-RSH-CAM relaxation, with a search for lower states, in our DFT code, 10 runs (60 to 61 atoms): 292 to 2,540 s each on 8 vCPUs (AMD EPYC, Intel Xeon).", "DD-RSH-CAM band edges of the host in our DFT code (6 atoms): 11 s on 16 vCPUs (AMD EPYC).", "DD-RSH-CAM relaxation of the host's own cell in our DFT code (6 atoms): 35 s on 8 vCPUs (AMD EPYC).", "DD-RSH-CAM band edges of the host in our DFT code (6 atoms): 24 s on 8 vCPUs (AMD EPYC)."]}